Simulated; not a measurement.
{"formula": "LiY5Mo2O12", "space_group": "Cm", "property": "band gap", "method": {"name": "HSE06, without phonons or spin–orbit coupling", "program": "dft", "known_error": "In our one test on a magnet of a 4d or 5d metal HSE06's gap was about 2 eV wider than the measured one, and in 44 magnetic insulators of 3d metals it missed by 0.7 eV on average."}, "notes": ["Whether the gap is direct is judged in the zone of the magnetic cell, which is twice as large as the crystal's primitive cell and folds its bands.", "An atomic sphere holds only a third to three quarters of a 4d or 5d ion's spin.", "The remaining notes are on the crystal's structure and ground state.", "The gap in r²SCAN+U may be too narrow, but a U on Mo or W can also open a gap in a crystal that is really a metal.", "r²SCAN+U can choose the wrong magnetic order, or give one to a crystal that really has none."], "caution": "Some of these results are doubtful; see the notes after them.", "values": {"band_gap_eV": 1.77, "gap_type": "indirect, but nearly direct", "least_direct_gap_eV": 1.8, "sizes_of_the_largest_moments_within_atomic_spheres_μB": {"Mo": 0.76}}, "structure": {"cell": {"a": 12.374, "b": 5.803, "c": 7.472, "beta": 107.23}, "sites": [["Li", "2a", 0.002, 0, 0.0045], ["Y", "2a", 0.1529, 0, 0.7745], ["Y", "2a", 0.1648, 0, 0.3245], ["Y", "2a", 0.5376, 0, 0.4962], ["Y", "2a", 0.536, 0, 0.9649], ["Y", "2a", 0.8408, 0, 0.6315], ["Mo", "4b", 0.3421, 0.27, 0.1376], ["O", "2a", 0.3454, 0, 0.9566], ["O", "2a", 0.3476, 0, 0.331], ["O", "2a", 0.8408, 0, 0.3339], ["O", "2a", 0.846, 0, 0.9278], ["O", "4b", 0.0109, 0.247, 0.2072], ["O", "4b", 0.1764, 0.234, 0.0465], ["O", "4b", 0.1879, 0.2506, 0.5606], ["O", "4b", 0.4988, 0.2538, 0.7162]], "relaxed_in": "r²SCAN+U (U = 2.7 eV on Mo)", "starting_structure": "a calculated one from the Materials Project"}, "ground_state": {"method": "r²SCAN+U", "program": "dft", "energy_above_hull_meV_per_atom": 47, "band_gap_eV": 1.62, "magnetic_order": "antiferromagnetic"}, "notes_on_the_results": {"notes": ["HSE06 can hold up moments and open a false gap in a compound of a 4d or 5d metal that is really a metal, as many ruthenates and molybdates are.", "The remaining notes are on the crystal's structure and ground state.", "The crystal lies 47 meV per atom above another structure of this formula, one from the Materials Project in space group P-1.", "A U works against bonds between atoms of Mo or W, and favours moments in their place: in our tests with r²SCAN, it removed the pairs of MoO₂'s measured structure, and took the real La₂Mo₂O₇ from 9 to 67 meV per atom above the hull. This crystal has such bonds, so its energy above the hull is probably too high. Here such atoms have moments and lie near enough to bond, so those moments, the structure and any gap may be false."]}, "run_times": {"this_property": ["HSE06 single point with band energies, 2 runs (40 atoms, 18 k-points, bands at 6 k-points, spin-polarised): 3.6 to 4.9 min each on 32 vCPUs (Intel Xeon).", "PBEsol+U single point, 2 runs (40 atoms, 8 k-points, spin-polarised): 40 to 45 s each on 4 vCPUs (Intel Xeon).", "PBEsol+U search for the lowest filling of the orbitals (40 atoms, 8 k-points, spin-polarised, light settings): 5.2 min on 4 vCPUs (Intel Xeon).", "Together these used 5.0 vCPU-hours."]}}